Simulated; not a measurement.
{"formula": "Sr4Al6O12Te", "space_group": "I-43m", "property": "spin–orbit splittings at the band edges", "method": {"name": "r²SCAN with spin–orbit coupling", "program": "dft", "known_error": "In our tests on 11 semiconductors with no atom heavier than tellurium, r²SCAN's split-off energies were typically 5% under the measured ones (in Carrier and Wei, arXiv:cond-mat/0403409), while its gaps are usually too narrow, and its spin splittings have had only one test against measurement (Sakano et al., arXiv:1205.3005)."}, "notes": ["The bands, and so the gap, were made self-consistent with spin–orbit coupling, with no atom moved.", "The remaining notes are on the crystal's structure and ground state.", "The gap in r²SCAN is typically 20 to 30% too narrow, by our tests.", "With spin–orbit coupling a gap in r²SCAN is usually too narrow, so it needn't be nearer the real one than the gap without."], "structure": {"cell": {"a": 9.393}, "sites": [["Sr", "8c", 0.2075, 0.2075, 0.2075], ["Al", "12d", 0.25, 0.5, 0], ["O", "24g", 0.1563, 0.1563, 0.465], ["Te", "2a", 0, 0, 0]], "relaxed_in": "r²SCAN", "starting_structure": "a calculated one from the Materials Project"}, "values": {"r²SCAN_gap_without_the_coupling_eV": 3.28, "r²SCAN_gap_with_the_coupling_eV": 3.1, "valence_top_at": "Γ", "conduction_bottom_at": "Γ", "valence_split_off_energy_eV": 0.58, "valence_spin_splitting_meV": 0, "conduction_spin_splitting_meV": 0, "conduction_spin_splitting_coefficient_α_eV_Å": "under 0.05"}, "ground_state": {"method": "r²SCAN", "program": "dft", "energy_above_hull_meV_per_atom": 0, "magnetic_order": "none"}, "notes_on_the_results": {"notes": ["Without the coupling, the valence edge at N has three levels within 202 meV. With it, the second pair of levels there lies 124 meV lower than the first, and the third 658 meV lower. That fits one threefold level which the crystal field has split, with a split-off energy of 577 meV, though the levels' orbitals weren't examined.", "Without the coupling, the conduction edge isn't a threefold level that lies clear of the other bands, so it gets no split-off energy.", "Spins at the valence edge: the band's two branches lie within 1 meV of each other. At Γ the level is fourfold, or nearly, so no one Rashba coefficient describes it.", "Spins at the conduction edge: the band's two branches lie within 1 meV of each other. Near Γ they have no splitting that is linear in k, or one with a coefficient under 0.05 eV Å."]}, "run_times": {"this_property": ["r²SCAN+SOC single point with band energies (23 atoms, 3×3×3 k-mesh, with a search for the band edges): 97 s on 16 vCPUs (AMD EPYC)."]}}